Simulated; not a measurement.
{"film": "amorphous In–Ga–Zn oxide (In:Ga:Zn = 10:1:1)", "defect": "an oxygen vacancy", "method": "Plane-wave PAW DFT in VASP 6.6.1, with the potentials In_d, Ga_d_GW, Zn, O and H, at 450 eV, in a periodic amorphous cell of about 72 metal atoms, made self-consistent at the one k-point (¼, ¼, ¼). Each run begins with a rough one in PBEsol, which in a charged cell gives a BRMIX warning, as it starts from neutral atoms. Every run is a single point at a structure that r²SCAN relaxed in our DFT code, in a cell that a learned potential had quenched. A defect's structure is a minimum from a search about one site. It needn't be the lowest there, nor its charge the stable one. The cell has one defect for about 100 O, and a uniform background cancels any charge. Its O are matched to the perfect film's by the least movement, which also names any vacant site, and a distance from the defect is from the nearest of that site and its H. r²SCAN and LAK are meta-GGAs, and HSE06 is a screened hybrid. A shift is a core electron's binding energy, as XPS sees it, less its element's mean in the perfect cell. An initial-state shift has no hole, and is that of the depth of r²SCAN's 1s level, for the metals too. A shift with the hole comes from the cost in total energy of taking an electron from one atom's O 1s, In 3d, Ga 2p or Zn 2p shell and out of the cell, while the valence electrons relax, without spin, and the atoms and the other core electrons are held. That cost less the 1s level's depth is set against its mean over eight O, or two atoms of that metal, drawn at random from the perfect cell, and the difference is added to the initial-state shift. A defect's cell is aligned with the perfect one on the levels of the half of the atoms that lie furthest from the defect. The atoms described are any hydroxyl's O, the nearest metal to any H on metal and, where electrons are trapped, the nearby metal or pair of metals whose spheres gain most s electrons in r²SCAN. Beside an H, those must also match the metals that hold the electrons in our DFT code. If that leaves no O or no metal, the most changed one is added, which is that within 4 Å whose 1s level the defect moves most, up or down. In, Ga and Zn count as bonded to O within 2.65, 2.35 and 2.5 Å, and to H within 2.45, 2.2 and 2.25, and H to O within 1.3.", "film's_making": "The film is modelled by 7 cubic, periodic and stoichiometric cells of 177 atoms, with no surface and no hydrogen of their own. A learned potential cooled each from a melt, at 30 K/ps from 1,900 to 700 K, at no pressure. Most compositions were cooled more slowly, but those like this one then tend to crystallise. 1 more of this film's cells was dropped for beginning to crystallise. r²SCAN relaxed the cells to zero pressure, though a cube keeps a shear stress of about 1 GPa, and aged them: it put a vacancy (neutral, and +2) or a proton at each O, or a hydride beside each metal atom, relaxed, undid that and relaxed again, and kept any form that was over 0.04 eV lower with no O–O or metal–metal bond. A wider search can still find lower ones. A sputtered or ALD film isn't made so, and its structure may differ.", "known_errors": "An initial-state shift can have the wrong sign beside a defect: in our first 450 or so defects, r²SCAN's hole added 0.4 to 1.0 eV at a hydroxyl, and took 0.3 to 1.0 eV from a metal with trapped electrons, 0.2 ± 0.1 from a hydride's metal and 0.1 ± 0.2 from an O beside a vacancy. Beside a charged defect that was alone, with no free carriers, the shifts would be roughly 0.2 eV higher for each positive charge and lower for each negative one, which can be 100% of them, and that isn't added. The few drawn atoms leave the zero of the shifts with a hole unsure by about 0.04 eV, or 8% of a shift of 0.5 eV. In five defects' cells, a cutoff of 600 eV or four k-points moved r²SCAN's shifts by at most 0.01 eV, or 2% of their mean size. Between gases, such shifts were within about 5% of those of PySCF with all electrons, though each metal had only two or three gases. No larger cell was tried, and no second code has repeated a film.", "lab_check": "Against hydroxyls' measured O 1s shifts in eight crystalline hydroxides and oxyhydroxides, r²SCAN's were 14% (0.16 eV) off on average, mostly too small, which passes our bar of 25%. LAK's and HSE06's were 12% off. In amorphous InGaZnO₄, ZnGa₂O₄ and ZnAl₂O₄, seven separations of O 1s from a metal's line, less the same in that metal's own oxide, were 92% (0.23 eV) off in r²SCAN, which misses that bar, though the sources themselves scatter by 0.1 to 0.3 eV. The shifts of metal–metal bonds in GaSe and InSe had the right sign and were 33% too small, but are too few for a test. No shift at a vacancy or a hydride was checked.", "series": "XPS shifts: oxygen vacancies in amorphous In–Ga–Zn oxide (In:Ga:Zn = 10:1:1)", "cell": {"name": "cell 2, site 141", "atoms_with_no_defect": "In60 Ga6 Zn6 O105", "side_Å": 13.31, "film's_density_g/cm³": 6.57}, "charge": "0", "metals_about_the_vacant_site_in_the_perfect_film": "In3", "atoms_within_4_Å_of_the_defect_or_described_below,_by_their_numbers_in_this_cell,_xyz_in_Å": "the vacant site: 0.00 0.00 0.00; In 8: 0.46 0.03 -1.78; In 15: 1.14 1.80 0.80; In 3: -1.28 -0.72 1.76; O 136: -0.12 1.01 2.29; O 116: 1.77 -1.60 -1.26; O 115: 0.46 -1.85 1.90; O 170: -1.62 0.31 -2.19; O 84: 2.62 0.35 1.41; O 148: -2.97 0.17 0.65; In 50: 1.15 -2.83 0.25; O 97: -1.10 2.97 -0.10; O 137: 0.52 1.90 -2.87; In 9: -3.31 -0.58 -1.38; In 41: -1.78 2.40 -2.07; In 40: 1.89 -0.73 3.04; O 112: 1.73 3.24 -0.61; O 129: 0.56 -0.72 -3.78", "about_this_form": ["In r²SCAN this form's highest filled level lies over the conduction edge or within 0.3 eV of it, so in a larger cell the band may take its electrons."], "atoms": [{"line": "O 1s of atom 136", "is": "the most changed O within 4 Å", "neighbours_(and_how_many_O_each_metal_has)": "Ga at 1.87 Å (4 O), In at 2.11 Å (4 O), In at 2.15 Å (5 O)", "from_the_defect_Å": 2.5, "in_the_perfect_film": "Ga at 1.85 Å (4 O), In at 2.10 Å (6 O), In at 2.18 Å (6 O)", "moved_from_there_Å": 0.21, "initial-state_shift_in_r²SCAN_eV": 0.45, "of_which_the_change_from_the_perfect_film_eV": 0.27, "shift_with_the_hole_eV": {"r²SCAN": 0.37, "LAK": 0.35, "HSE06": 0.33}}, {"line": "In 3d of atom 8", "is": "a metal with a share of the trapped electrons", "neighbours": "O at 2.14, 2.14, 2.15 and 2.16 Å; nearest metal In at 3.13 Å", "from_the_defect_Å": 1.84, "in_the_perfect_film": "O at 2.03, 2.07, 2.15, 2.16 and 2.19 Å; nearest metal In at 3.08 Å", "moved_from_there_Å": 0.34, "s_electrons_gained_in_r²SCAN": 0.09, "initial-state_shift_in_r²SCAN_eV": 0.28, "of_which_the_change_from_the_perfect_film_eV": 0.24, "shift_with_the_hole_eV": {"r²SCAN": -0.69, "LAK": -0.78, "HSE06": -0.85}}, {"line": "In 3d of atom 15", "is": "a metal with a share of the trapped electrons", "neighbours": "O at 2.10, 2.11, 2.16 and 2.29 Å; nearest metal In at 3.20 Å", "from_the_defect_Å": 2.28, "in_the_perfect_film": "O at 2.10, 2.11, 2.18, 2.19, 2.38 and 2.59 Å; nearest metal In at 3.34 Å", "moved_from_there_Å": 0.16, "s_electrons_gained_in_r²SCAN": 0.07, "initial-state_shift_in_r²SCAN_eV": 0.53, "of_which_the_change_from_the_perfect_film_eV": 0.27, "shift_with_the_hole_eV": {"r²SCAN": -0.25, "LAK": -0.3, "HSE06": -0.37}}], "other_atoms_within_4_Å": {"columns": "the atom (and its neighbours), its distance from the defect in Å, its initial-state shift in r²SCAN, and the change in that from the perfect film, in eV", "rows": ["In 3 (5 O, was 6 O) 2.29 0.58 0.30", "O 116 (In3) 2.70 0.55 0.03", "O 115 (In3) 2.70 0.36 0.26", "O 170 (In3, was In3Zn) 2.75 0.03 -0.23", "O 84 (In3) 3.00 -0.08 0.14", "O 148 (In4) 3.04 0.26 0.12", "In 50 (4 O) 3.06 0.53 -0.10", "O 97 (In3, was In4) 3.17 -0.34 -0.08", "O 137 (In4) 3.48 -0.18 -0.20", "In 9 (5 O) 3.63 -0.14 -0.16", "In 41 (6 O) 3.63 -0.22 -0.24", "In 40 (5 O) 3.65 -0.03 0.12", "O 112 (In4) 3.72 0.15 -0.01", "O 129 (In3) 3.89 -0.25 -0.21"]}, "initial-state_shifts_in_r²SCAN_of_the_cell's_104_O": {"mean_change_from_the_perfect_film_of_the_10_within_4_Å_eV": 0.01, "greatest_eV": {"here": 1.12, "at_the_same_sites_in_the_perfect_film": 1.03}, "number_over_+0.8_eV": {"here": 2, "at_the_same_sites_in_the_perfect_film": 2}}, "mean_seconds_for_one_hole_on_16_vCPUs,_with_the_last_two_starting_from_r²SCAN's_orbitals": {"the start in PBEsol": 256, "r²SCAN": 370, "LAK": 522, "HSE06": 2842}, "run_times": ["r²SCAN ground state, with core levels and field gradients, in VASP, 2 runs (176 to 177 atoms): 630 to 853 s each on 16 vCPUs (Intel Xeon).", "single points with a core hole in r²SCAN, then LAK, then HSE06, in VASP, 3 runs (176 atoms): 3,362 to 5,070 s each on 16 vCPUs (AMD EPYC, Intel Xeon).", "LAK ground state, with core levels and field gradients, in VASP (176 atoms): 1,231 s on 16 vCPUs (AMD EPYC).", "HSE06 ground state, with core levels and field gradients, in VASP (176 atoms): 3,469 s on 16 vCPUs (AMD EPYC)."]}